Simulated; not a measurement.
{"formula": "ScHfTaO6", "space_group": "P4_2nm", "property": "elastic stiffness", "method": {"name": "r²SCAN, from the stresses under strains of about 1% with the atoms relaxed, at 0 K", "program": "dft", "known_error": "In our tests of r²SCAN on semiconductors and insulators without moments, the bulk modulus was typically 6% from the measured one (167 crystals), and the shear modulus 4%, mostly too high (57)."}, "notes": ["The constants are the independent ones, in Voigt's notation, with x along a and y in the plane of a and b.", "The first three moduli are a polycrystal's, as Hill's means of Reuss's and Voigt's bounds, and they give the sound speeds and the Debye temperature. The hydrostatic bulk modulus is a single crystal's, in the limit of zero pressure. The minimum conductivity is Cahill's estimate of what vibrations alone would carry in the same solid fully disordered, at high temperature, and isn't the crystal's.", "An elastically stable crystal can still have unstable vibrations.", "The values leave out spin–orbit coupling.", "The remaining notes are on the crystal's structure and ground state.", "In a wide-gap oxide of Ti, V, Nb, Ta, Mo or W, the gap in r²SCAN is typically 0 to 15% below the measured edge of absorption, by our tests."], "structure": {"cell": {"a": 4.789, "c": 9.481}, "sites": [["Sc", "2a", 0, 0, 0], ["Hf", "2a", 0, 0, 0.3329], ["Ta", "2a", 0, 0, 0.6671], ["O", "4c", 0.1904, 0.1904, 0.5073], ["O", "4c", 0.1931, 0.1931, 0.8248], ["O", "4c", 0.2046, 0.2046, 0.1698]], "relaxed_in": "r²SCAN", "starting_structure": "a calculated one from the Alexandria database"}, "values": {"bulk_modulus_GPa": 219, "shear_modulus_GPa": 106, "young_modulus_GPa": 273, "poisson_ratio": 0.29, "elastically_stable": true, "elastic_constants_GPa": {"C11": 279, "C12": 192, "C13": 146, "C33": 469, "C44": 103, "C66": 211}, "density_g_per_cm3": 7.64, "hydrostatic_bulk_modulus_GPa": 216, "bulk_modulus_bounds_GPa": [216, 222], "shear_modulus_bounds_GPa": [91.6, 120], "universal_anisotropy_index": 1.6, "bulk_over_shear_modulus": 2.07, "young_moduli_along_x_y_z_GPa": [142, 142, 379], "linear_compressibilities_along_x_y_z_per_TPa": [1.81, 1.81, 1.0], "longitudinal_sound_speed_km_per_s": 6.86, "transverse_sound_speed_km_per_s": 3.72, "mean_sound_speed_km_per_s": 4.15, "debye_temperature_K": 538, "minimum_lattice_thermal_conductivity_W_per_m_K": 1.5}, "ground_state": {"method": "r²SCAN", "program": "dft", "energy_above_hull_meV_per_atom": 29, "magnetic_order": "none"}, "run_times": {"this_property": ["r²SCAN relaxation in a fixed cell for the elastic constants, 5 runs (18 atoms, 100 k-points): from 14 s (2 steps) to 46 s (6 steps) on 16 vCPUs (AMD EPYC), summing to 2.9 min."]}}